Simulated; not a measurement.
{"formula": "KZnBe3F9", "space_group": "P-6c2", "property": "infrared spectrum", "method": {"name": "r²SCAN, from the harmonic vibrations at Γ and the Born charges", "program": "dft", "known_error": "In our tests of r²SCAN on 200 measured infrared and Raman lines of 41 crystals, half of the frequencies were within 1.6% and nine in ten within 7%, soft ones worst, but no intensity was compared with a measurement."}, "notes": ["By symmetry, the optical modes are 7A1′ + 12E″, seen in Raman spectra alone; 6A2″, seen in infrared spectra alone; 15E′, seen in both Raman and infrared spectra; and 5A1″ + 9A2′, seen in neither.", "Only a few kinds of bond are examined in naming a mode's motion, so it may also stretch others.", "The lines are at their harmonic, transverse frequencies. Stability away from Γ wasn't calculated. Intensities are areas, averaged over directions and for a mole of the formula as it's written. A relative one has the largest as 100, and is null where symmetry forbids the line. Brackets give the direction of the field that is absorbed. Only the main shares of the kinetic energy are given.", "The remaining notes are on the crystal's structure and ground state.", "The gap of a halide in r²SCAN is typically 25 to 35% too narrow, by our tests."], "values": {"infrared_active_lines": 21, "strongest_line_cm-1": 756, "its_intensity_km_per_mol": 1994, "total_intensity_km_per_mol": 5137, "highest_polar_longitudinal_frequency_cm-1": 986, "lines": [{"frequency_cm-1": 71, "symmetry": "E″", "relative_intensity": null, "raman_active": true, "kinetic_energy": "F 84%"}, {"frequency_cm-1": 74, "symmetry": "A2′", "relative_intensity": null, "raman_active": false, "kinetic_energy": "K 66%, F 19%"}, {"frequency_cm-1": 78, "symmetry": "A2″ (∥ c)", "relative_intensity": 1, "raman_active": false, "kinetic_energy": "K 83%"}, {"frequency_cm-1": 82, "symmetry": "E″", "relative_intensity": null, "raman_active": true, "kinetic_energy": "F 63%, Zn 22%"}, {"frequency_cm-1": 94, "symmetry": "A2″ (∥ c)", "relative_intensity": 0, "raman_active": false, "kinetic_energy": "F 99%", "motion": "bends Be₃F₉ groups"}, {"frequency_cm-1": 105, "symmetry": "E″", "relative_intensity": null, "raman_active": true, "kinetic_energy": "F 69%, K 30%", "motion": "bends Be₃F₉ groups"}, {"frequency_cm-1": 108, "symmetry": "E′ (⊥ c)", "relative_intensity": 0, "raman_active": true, "kinetic_energy": "F 84%", "motion": "shifts Be₃F₉ groups"}, {"frequency_cm-1": 120, "symmetry": "A1″", "relative_intensity": null, "raman_active": false, "kinetic_energy": "F 98%", "motion": "bends Be₃F₉ groups"}, {"frequency_cm-1": 133, "symmetry": "E′ (⊥ c)", "relative_intensity": 6, "raman_active": true, "kinetic_energy": "K 83%"}, {"frequency_cm-1": 140, "symmetry": "E″", "relative_intensity": null, "raman_active": true, "kinetic_energy": "F 74%, K 16%", "motion": "bends Be₃F₉ groups"}, {"frequency_cm-1": 145, "symmetry": "E″", "relative_intensity": null, "raman_active": true, "kinetic_energy": "F 65%, Zn 18%"}, {"frequency_cm-1": 149, "symmetry": "A2′", "relative_intensity": null, "raman_active": false, "kinetic_energy": "F 49%, K 32%, Zn 16%"}, {"frequency_cm-1": 165, "symmetry": "A1″", "relative_intensity": null, "raman_active": false, "kinetic_energy": "F 90%", "motion": "shifts Be₃F₉ groups"}, {"frequency_cm-1": 173, "symmetry": "E″", "relative_intensity": null, "raman_active": true, "kinetic_energy": "F 56%, Zn 26%, K 16%"}, {"frequency_cm-1": 179, "symmetry": "E′ (⊥ c)", "relative_intensity": 2, "raman_active": true, "kinetic_energy": "F 52%, Zn 41%"}, {"frequency_cm-1": 187, "symmetry": "A2″ (∥ c)", "relative_intensity": 8, "raman_active": false, "kinetic_energy": "Zn 54%, F 43%"}, {"frequency_cm-1": 193, "symmetry": "A1′", "relative_intensity": null, "raman_active": true, "kinetic_energy": "F 91%", "motion": "turns Be₃F₉ groups"}, {"frequency_cm-1": 206, "symmetry": "A2′", "relative_intensity": null, "raman_active": false, "kinetic_energy": "F 49%, Zn 47%"}, {"frequency_cm-1": 209, "symmetry": "E′ (⊥ c)", "relative_intensity": 0, "raman_active": true, "kinetic_energy": "F 95%", "motion": "bends Be₃F₉ groups"}, {"frequency_cm-1": 229, "symmetry": "E′ (⊥ c)", "relative_intensity": 3, "raman_active": true, "kinetic_energy": "F 83%", "motion": "bends Be₃F₉ groups"}, {"frequency_cm-1": 253, "symmetry": "A2′", "relative_intensity": null, "raman_active": false, "kinetic_energy": "F 74%, Zn 17%"}, {"frequency_cm-1": 254, "symmetry": "A1′", "relative_intensity": null, "raman_active": true, "kinetic_energy": "F 91%", "motion": "bends Be₃F₉ groups"}, {"frequency_cm-1": 263, "symmetry": "E′ (⊥ c)", "relative_intensity": 0, "raman_active": true, "kinetic_energy": "F 99%", "motion": "bends Be₃F₉ groups"}, {"frequency_cm-1": 265, "symmetry": "E″", "relative_intensity": null, "raman_active": true, "kinetic_energy": "F 96%", "motion": "bends Be₃F₉ groups"}, {"frequency_cm-1": 275, "symmetry": "A2″ (∥ c)", "relative_intensity": 1, "raman_active": false, "kinetic_energy": "F 91%", "motion": "bends Be₃F₉ groups"}, {"frequency_cm-1": 285, "symmetry": "E″", "relative_intensity": null, "raman_active": true, "kinetic_energy": "F 86%", "motion": "bends Be₃F₉ groups"}, {"frequency_cm-1": 287, "symmetry": "E′ (⊥ c)", "relative_intensity": 8, "raman_active": true, "kinetic_energy": "F 83%", "motion": "bends Be₃F₉ groups"}, {"frequency_cm-1": 290, "symmetry": "A1″", "relative_intensity": null, "raman_active": false, "kinetic_energy": "F 100%", "motion": "bends Be₃F₉ groups"}, {"frequency_cm-1": 348, "symmetry": "E′ (⊥ c)", "relative_intensity": 5, "raman_active": true, "kinetic_energy": "F 84%, Be 16%", "motion": "bends Be₃F₉ groups"}, {"frequency_cm-1": 371, "symmetry": "E″", "relative_intensity": null, "raman_active": true, "kinetic_energy": "F 90%", "motion": "bends Be₃F₉ groups"}, {"frequency_cm-1": 376, "symmetry": "E′ (⊥ c)", "relative_intensity": 0, "raman_active": true, "kinetic_energy": "F 76%, Be 16%", "motion": "bends Be₃F₉ groups"}, {"frequency_cm-1": 411, "symmetry": "E″", "relative_intensity": null, "raman_active": true, "kinetic_energy": "F 78%", "motion": "bends Be₃F₉ groups"}, {"frequency_cm-1": 412, "symmetry": "A2′", "relative_intensity": null, "raman_active": false, "kinetic_energy": "F 97%", "motion": "bends Be₃F₉ groups"}, {"frequency_cm-1": 412, "symmetry": "A1′", "relative_intensity": null, "raman_active": true, "kinetic_energy": "F 98%", "motion": "bends Be₃F₉ groups"}, {"frequency_cm-1": 420, "symmetry": "A2′", "relative_intensity": null, "raman_active": false, "kinetic_energy": "F 80%, Be 20%", "motion": "bends Be₃F₉ groups"}, {"frequency_cm-1": 426, "symmetry": "A1′", "relative_intensity": null, "raman_active": true, "kinetic_energy": "F 81%, Be 19%", "motion": "bends Be₃F₉ groups"}, {"frequency_cm-1": 429, "symmetry": "A2″ (∥ c)", "relative_intensity": 0, "raman_active": false, "kinetic_energy": "F 85%", "motion": "bends Be₃F₉ groups"}, {"frequency_cm-1": 457, "symmetry": "A1″", "relative_intensity": null, "raman_active": false, "kinetic_energy": "F 90%", "motion": "bends Be₃F₉ groups"}, {"frequency_cm-1": 507, "symmetry": "A2′", "relative_intensity": null, "raman_active": false, "kinetic_energy": "F 79%", "motion": "stretches Be–F symmetrically"}, {"frequency_cm-1": 520, "symmetry": "A1′", "relative_intensity": null, "raman_active": true, "kinetic_energy": "F 82%, Be 18%", "motion": "stretches Be–F symmetrically"}, {"frequency_cm-1": 592, "symmetry": "E′ (⊥ c)", "relative_intensity": 11, "raman_active": true, "kinetic_energy": "F 90%", "motion": "stretches Be–F symmetrically"}, {"frequency_cm-1": 605, "symmetry": "E′ (⊥ c)", "relative_intensity": 5, "raman_active": true, "kinetic_energy": "F 90%", "motion": "stretches Be–F"}, {"frequency_cm-1": 692, "symmetry": "A2′", "relative_intensity": null, "raman_active": false, "kinetic_energy": "Be 62%, F 38%", "motion": "stretches Be–F antisymmetrically"}, {"frequency_cm-1": 692, "symmetry": "A1′", "relative_intensity": null, "raman_active": true, "kinetic_energy": "Be 62%, F 38%", "motion": "stretches Be–F antisymmetrically"}, {"frequency_cm-1": 747, "symmetry": "E′ (⊥ c)", "relative_intensity": 22, "raman_active": true, "kinetic_energy": "Be 69%, F 31%", "motion": "stretches Be–F"}, {"frequency_cm-1": 756, "symmetry": "E′ (⊥ c)", "relative_intensity": 100, "raman_active": true, "kinetic_energy": "Be 68%, F 31%", "motion": "stretches Be–F"}, {"frequency_cm-1": 829, "symmetry": "E′ (⊥ c)", "relative_intensity": 4, "raman_active": true, "kinetic_energy": "Be 86%", "motion": "stretches Be–F"}, {"frequency_cm-1": 837, "symmetry": "E″", "relative_intensity": null, "raman_active": true, "kinetic_energy": "Be 82%, F 18%", "motion": "stretches Be–F antisymmetrically"}, {"frequency_cm-1": 840, "symmetry": "E′ (⊥ c)", "relative_intensity": 3, "raman_active": true, "kinetic_energy": "Be 84%, F 15%", "motion": "stretches Be–F"}, {"frequency_cm-1": 857, "symmetry": "E″", "relative_intensity": null, "raman_active": true, "kinetic_energy": "Be 79%, F 21%", "motion": "stretches Be–F antisymmetrically"}, {"frequency_cm-1": 859, "symmetry": "A2″ (∥ c)", "relative_intensity": 75, "raman_active": false, "kinetic_energy": "Be 82%, F 17%", "motion": "stretches Be–F antisymmetrically"}, {"frequency_cm-1": 879, "symmetry": "A2′", "relative_intensity": null, "raman_active": false, "kinetic_energy": "Be 84%, F 16%", "motion": "stretches Be–F symmetrically"}, {"frequency_cm-1": 896, "symmetry": "A1′", "relative_intensity": null, "raman_active": true, "kinetic_energy": "Be 80%, F 20%", "motion": "stretches Be–F symmetrically"}, {"frequency_cm-1": 993, "symmetry": "A1″", "relative_intensity": null, "raman_active": false, "kinetic_energy": "Be 78%, F 22%", "motion": "stretches Be–F antisymmetrically"}]}, "structure": {"cell": {"a": 6.566, "c": 9.635}, "sites": [["K", "2a", 0, 0, 0], ["Zn", "2c", "1/3", "2/3", 0], ["Be", "6k", 0.4475, 0.0555, 0.25], ["F", "6k", 0.4237, 0.2833, 0.25], ["F", "12l", 0.0822, 0.4094, 0.1182]], "relaxed_in": "r²SCAN", "starting_structure": "a measured one from the Crystallography Open Database"}, "ground_state": {"method": "r²SCAN", "program": "dft", "energy_above_hull_meV_per_atom": 0, "magnetic_order": "none"}, "notes_on_the_results": {"notes": ["The Born charges, as means over directions and each element's atoms, are 1.18 for K, 2.18 for Zn, 1.84 for Be and −0.98 for F. A line's dipole needn't follow from the mean Born charges, since their principal values run from −1.48 to −0.63 for F."]}, "run_times": {"this_property": ["r²SCAN DFPT Γ-point phonons, permittivity and Born charges with their ground state (28 atoms, 48 k-points, further k-points of its own for the field's response): 73 s on 16 vCPUs (AMD EPYC)."]}}